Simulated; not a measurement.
{"material": "MnAs on AlGaSb₂(001)", "family": "semiconductors under one contact", "design": {"semiconductor": "AlGaSb2", "face": "(001)", "contact": "MnAs"}, "method": "Our DFT code. The contact is strained by up to 7% to fit the semiconductor's face, in up to eight orientations. For each, the learned potential PET-MAD searches where the two crystals end and how their outer atoms lie. Cells are ranked by its interface energy plus its energy for straining 1 nm of the contact. The lowest four, of those within 0.4 J/m² of the lowest, are relaxed in r²SCAN with PAW at 480 eV. Each alternates semiconductor and contact, with no vacuum and two interfaces, which are searched separately. Unless the face is polar, its barrier is the mean of the two. The electrostatic potential in the semiconductor's middle places the bulk's HSE06 band edges against r²SCAN's Fermi level, and the result is the mean over the cells. A cell's k-mesh is shifted to leave out the zone's centre and its other high-symmetry points, so that r²SCAN's narrow gap holds the Fermi level back less. VASP supplied the edges' small steps from the k-mesh to the true extrema, and the valence edge's rise by spin–orbit coupling.", "check_against_measurements": {"summary": "The calculated electron barriers were compared with 84 published values, for cleanly laid metals and a few silicides on 16 semiconductors, and their difference between two semiconductors under one contact was 0.42 eV off (root mean square), or 0.38 eV without two partly finished cases. Diamond, SiC, GaN and ZnO were then set aside, as their barriers had been 0.6 to 1.2 eV off in separate checks of changing the contact, and on the other eleven it was 0.30 eV off, against 0.58 eV for predicting none, with barriers that were 0.16 eV too low on average, and nearly 0.4 eV on ZnS, ZnTe and CdTe. The difference between two contacts on one III–V crystal was worse than predicting none, and so was that between two nitrides or other such compounds on Si or Ge. On Ge, counting a later comparison, six of the seven contacts that were calculated under 0.35 eV measure 0.49 to 0.60. The ordered alloys, InAs, GaSb, AlSb, AlP, BP, BAs, BeTe, CdSe, the polar faces of CdS, compound contacts on any of these but Si and Ge, hole barriers, interface energies and the effect of changing the face are unchecked.", "properties": {"electron barrier": {"bar": "missed, with an error in a change of 0.42 eV, against a bar of 0.40 and 1.50 for predicting no change, once two partly finished cases are counted", "least_change_taken_as_resolved": "0.45 eV"}}, "failed": {"a barrier's change between two contacts on one III–V crystal": "an error in a change of 0.22 eV, against a bar of 0.40 and 0.17 for predicting no change", "a barrier's change between two nitrides or other such compounds on Si or Ge": "an error in a change of 0.36 eV, against a bar of 0.40 and 0.26 for predicting no change"}}, "no_result": "1 of its 1 cells gave no result, as their electrons didn't reach self-consistency, their distances or energies were impossible, or their runs were lost.", "run_times": ["structure search with the learned potential PET-MAD (112 atoms): 779 s on 16 vCPUs (AMD EPYC)."]}